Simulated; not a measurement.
{"material": "ScB₂ on AlGaAs₂(001)", "family": "metallic compounds on III–V and II–VI semiconductors", "design": {"semiconductor": "AlGaAs2", "face": "(001)", "contact": "ScB2"}, "name": "ScB₂ on AlGaAs₂(001)", "semiconductor": "AlGaAs2", "semiconductor_face": "(001)", "contact": "ScB2", "contact_structure": "relaxed from COD 1510831", "contact_space_group": "P6/mmm", "spin": "none, so any magnetic order is left out", "terminating_element": null, "segregated_element": null, "method": "Periodic cells of alternating semiconductor and contact, each with two interfaces and its own orientation of the contact, which takes the strain. The learned potential PET-MAD chose each cell's endings and arrangement. Our DFT code then relaxed all but the semiconductor's middle in r²SCAN (PAW, 480 eV). A barrier joins r²SCAN's Fermi level to the bulk's HSE06 band edges through the electrostatic potential in that middle, with spin–orbit coupling in the valence edge. It and the interface energy are means of the cell's two interfaces. The interface energy is against the bulk semiconductor and the strained contact, whose strain energy is the learned potential's, at the chemical potentials given, which are in the middle of any range that is left free, and against the pure element for any added atoms. That with no reservoir has each cell at the potentials that favour it least, of those that the two crystals allow with the difference between the two mixed elements held as given. A relaxation has settled once its forces are under 0.12 eV/Å and the next step promises under 0.03 eV, or once they are under 0.35 eV/Å and two steps have gained under 0.03 eV.", "check_against_measurements": {"summary": "This method failed its comparison with measurements on such contacts. Against 47 published barriers of cleanly laid contacts on III–V crystals, nearly all pure metals and two on an antimony-covered face, it was 0.30 eV off (root mean square), and 0.19 eV too low on average. The difference between two contacts on one crystal was 0.22 eV off, which is worse than the 0.17 eV of predicting none, though the difference between two semiconductors under one metal did beat that. These compounds, the ordered alloys and interface energies are unchecked. So these values are this method's, and aren't known to be a real contact's.", "properties": {}}, "notes": ["with one cell, the barrier is that of the arrangement found, and another search could give a different one", "arsenic's chemical potential is against its layers as r²SCAN relaxed them, which lie much further apart than in grey arsenic", "every interface is clean and at 0 K; the search lets the outer 3 to 4 Å of each crystal mix, which for a reactive metal can take up most or all of the contact, as that may be only 11 Å thick", "the search is short and can miss the lowest arrangement, and the barriers have no image lowering or band bending", "the k-mesh is shifted to leave out the zone's centre, so states at a band's very edge aren't sampled; a negative barrier means that the Fermi level lies in the band, and its size is rough", "VASP supplied the band edges' small steps from the k-mesh to the true extrema, and the spin–orbit shift", "the two mixed elements' chemical potentials differ as the energies of formation of AlAs and GaAs do, or as nearly as the contact allows", "AlGaAs₂ is an ordered crystal, which stands for the alloy with equal parts", "a parent compound's calculated gap is 0.2 to 0.4 eV too narrow, so this crystal's is probably narrower than the real alloy's"], "caution": "Some of these results are doubtful; see the notes after them.", "electron_barrier_eV": 0.68, "hole_barrier_eV": 1.06, "hse06_band_gap_eV": 1.74, "interface_energy_J_per_m2": 0.65, "interface_energy_with_no_reservoir_J_per_m2": 2.1, "values_are": "means over the cells", "cells_without_a_result": 0, "barrier_standard_error_eV": 0.14, "barrier_standard_error_is": "from the 0.14 eV by which such a contact's cells usually scatter", "chemical_potentials_against_the_elements_eV": {"Al": -0.79, "Ga": -0.45, "As": -0.45, "Sc": -1.37, "B": -0.69}, "cells": [{"contact_face": "(0001)", "contact_strains_percent": [4.3, 0.4], "area_angstrom2": 80.6, "formula": "Al20As45B72Ga20Sc45", "electron_barrier_eV": 0.68, "hole_barrier_eV": 1.06, "interface_energy_J_per_m2": 0.65, "rough_electron_barriers_at_the_semiconductors_upper_and_lower_faces_from_the_field_in_its_middle_eV": [0.61, 0.74], "k_mesh": [6, 2, 1], "largest_force_eV_per_angstrom": 0.082, "relaxation_settled": true, "thickest_mixed_layer_angstrom": 0.0, "contact_atoms": 117, "contact_atoms_over_3.6_angstrom_from_the_semiconductors": 99, "structure_from_the_learned_potential": {"lattice_angstrom": [[4.015, 4.015, 0.0], [-12.044, 8.029, 0.0], [-0.424, 0.406, 40.725]], "species": ["B", "B", "B", "B", "B", "B", "B", "B", "B", "B", "B", "B", "B", "B", "B", "B", "B", "B", "Sc", "Sc", "Sc", "Sc", "Sc", "Sc", "Sc", "Sc", "Sc", "As", "As", "As", "As", "As", "Al", "Al", "Al", "Al", "Al", "As", "As", "As", "As", "As", "Ga", "Ga", "Ga", "Ga", "Ga", "As", "As", "As", "As", "As", "Al", "Al", "Al", "Al", "Al", "As", "As", "As", "As", "As", "Ga", "Ga", "Ga", "Ga", "Ga", "As", "As", "As", "As", "As", "Al", "Al", "Al", "Al", "Al", "As", "As", "As", "As", "As", "Ga", "Ga", "Ga", "Ga", "Ga", "As", "As", "As", "As", "As", "Al", "Al", "Al", "Al", "Al", "As", "As", "As", "As", "As", "Ga", "Ga", "Ga", "Ga", "Ga", "As", "As", "As", "As", "As", "Sc", "Sc", "Sc", "Sc", "Sc", "Sc", "Sc", "Sc", "Sc", "B", "B", "B", "B", "B", "B", "B", "B", "B", "B", "B", "B", "B", "B", "B", "B", "B", "B", "Sc", "Sc", "Sc", "Sc", "Sc", "Sc", "Sc", "Sc", "Sc", "B", "B", "B", "B", "B", "B", "B", "B", "B", "B", "B", "B", "B", "B", "B", "B", "B", "B", "Sc", "Sc", "Sc", "Sc", "Sc", "Sc", "Sc", "Sc", "Sc", "B", "B", "B", "B", "B", "B", "B", "B", "B", "B", "B", "B", "B", "B", "B", "B", "B", "B", "Sc", "Sc", "Sc", "Sc", "Sc", "Sc", "Sc", "Sc", "Sc"], "cartesian_positions_angstrom": [[-2.29, 3.674, -15.102], [2.574, 4.1, -15.098], [-5.886, 4.536, -15.098], [-6.738, 8.129, -15.087], [-9.882, 7.253, -15.08], [-5.007, 7.676, -15.079], [0.836, 4.556, -15.079], [-10.334, 8.996, -15.069], [-0.535, 3.211, -15.07], [-1.414, 6.797, -15.068], [-2.751, 5.436, -15.061], [-3.642, 9.017, -15.053], [0.381, 6.343, -15.052], [-4.545, 5.884, -15.049], [-9.002, 10.351, -15.043], [-0.09, 1.429, -15.045], [-7.203, 9.913, -15.032], [-8.092, 6.788, -15.033], [-0.912, 5.016, -13.422], [-3.273, 7.232, -13.414], [1.229, 2.732, -13.405], [-5.418, 9.535, -13.366], [-7.732, 11.713, -13.37], [-4.071, 4.104, -13.371], [-8.459, 8.559, -13.362], [-6.3, 6.277, -13.342], [-1.873, 1.907, -13.338], [-5.931, 4.148, -11.386], [-2.121, 3.913, -11.388], [2.188, 4.071, -11.377], [-6.183, 8.027, -11.364], [-10.052, 7.98, -11.36], [-2.013, 6.04, -10.038], [-10.003, 10.031, -9.968], [-6.042, 10.031, -9.9], [-6.036, 6.058, -9.874], [-1.992, 2.0, -9.871], [-0.031, 6.006, -8.55], [-3.986, 6.049, -8.544], [0.038, 2.03, -8.521], [-8.041, 10.036, -8.495], [-8.047, 6.011, -8.491], [-4.013, 4.017, -7.129], [0.005, 0.016, -7.095], [-0.004, 4.025, -7.089], [-4.001, 8.023, -7.077], [-8.039, 8.025, -7.078], [-10.041, 8.029, -5.665], [-1.989, 8.032, -5.676], [-6.02, 8.026, -5.671], [2.01, 4.021, -5.676], [-2.017, 4.012, -5.681], [-6.022, 10.037, -4.256], [-2.007, 6.022, -4.256], [-6.022, 6.022, -4.256], [-10.037, 10.037, -4.256], [-2.007, 2.007, -4.256], [-8.029, 6.022, -2.844], [0.0, 6.022, -2.844], [-4.015, 6.022, -2.844], [-8.029, 10.037, -2.844], [0.0, 2.007, -2.844], [-8.029, 8.029, -1.422], [-4.015, 4.015, -1.422], [-4.015, 8.029, -1.422], [0.0, 0.0, -1.422], [0.0, 4.015, -1.422], [-10.037, 8.029, 0.0], [-2.007, 8.029, 0.0], [-6.022, 8.029, 0.0], [2.007, 4.015, 0.0], [-2.007, 4.015, 0.0], [-6.022, 10.037, 1.411], [-2.007, 6.022, 1.411], [-6.022, 6.022, 1.411], [-10.037, 10.037, 1.411], [-2.007, 2.007, 1.411], [-8.029, 6.022, 2.822], [0.0, 6.022, 2.822], [-4.015, 6.022, 2.822], [-8.029, 10.037, 2.822], [0.0, 2.007, 2.822], [-8.029, 8.029, 4.245], [-4.015, 4.015, 4.245], [-4.015, 8.029, 4.245], [0.0, 0.0, 4.245], [0.0, 4.015, 4.245], [-10.041, 8.018, 5.685], [-2.009, 8.026, 5.676], [-6.02, 8.04, 5.676], [2.014, 4.015, 5.683], [-2.009, 4.001, 5.673], [-2.011, 6.008, 7.065], [-6.031, 6.031, 7.064], [2.007, 2.002, 7.08], [-2.001, 2.006, 7.094], [-6.03, 10.033, 7.107], [-4.024, 6.009, 8.463], [-0.013, 5.995, 8.493], [-8.015, 6.041, 8.513], [0.015, 2.04, 8.513], [-8.05, 9.992, 8.524], [4.01, 4.013, 9.854], [-3.995, 8.012, 9.863], [-4.029, 4.004, 9.869], [-0.02, 4.033, 9.981], [-8.012, 8.007, 10.006], [-2.012, 7.955, 11.363], [-2.099, 3.94, 11.37], [2.079, 4.149, 11.379], [-5.908, 8.111, 11.38], [-10.133, 7.896, 11.386], [-0.045, 0.047, 13.333], [-3.7, 7.643, 13.344], [-4.435, 4.517, 13.348], [-1.404, 5.502, 13.354], [-5.866, 9.908, 13.362], [-2.264, 2.215, 13.362], [-6.742, 6.648, 13.374], [0.806, 3.121, 13.401], [-8.955, 9.031, 13.405], [-4.061, 2.734, 15.023], [-3.172, 5.857, 15.027], [-8.091, 5.395, 15.03], [0.39, 4.952, 15.036], [-7.633, 10.32, 15.042], [-4.962, 6.292, 15.036], [-0.501, 1.821, 15.042], [-8.532, 7.19, 15.044], [-7.178, 8.522, 15.054], [-0.962, 3.621, 15.057], [1.283, 1.372, 15.067], [2.626, 2.744, 15.071], [-6.298, 4.93, 15.071], [-2.707, 4.074, 15.075], [-1.834, 7.215, 15.075], [-5.428, 8.067, 15.083], [2.17, 4.485, 15.091], [-10.303, 7.655, 15.093], [-4.512, 4.515, 16.837], [-1.39, 5.408, 16.836], [-6.746, 6.741, 16.84], [-3.624, 7.635, 16.838], [-8.972, 8.975, 16.846], [-5.852, 9.866, 16.842], [0.835, 3.174, 16.844], [-0.054, 0.052, 16.848], [-2.285, 2.283, 16.84], [-4.072, 2.722, 18.59], [-0.951, 3.615, 18.593], [-6.302, 4.952, 18.592], [-3.179, 5.844, 18.59], [-8.533, 7.182, 18.594], [-5.41, 8.074, 18.594], [1.282, 1.383, 18.597], [-7.64, 10.304, 18.595], [2.172, 4.506, 18.596], [-2.723, 4.072, 18.592], [0.399, 4.964, 18.592], [-4.954, 6.302, 18.591], [-1.832, 7.195, 18.592], [-7.183, 8.532, 18.595], [-8.076, 5.41, 18.592], [2.629, 2.733, 18.597], [-10.306, 7.64, 18.598], [-0.494, 1.842, 18.594], [-4.514, 4.515, 20.357], [-1.392, 5.407, 20.357], [-6.744, 6.745, 20.36], [-3.622, 7.638, 20.357], [-8.974, 8.975, 20.362], [-5.852, 9.868, 20.361], [0.839, 3.176, 20.36], [-0.053, 0.054, 20.361], [-2.284, 2.284, 20.358], [-4.073, 2.723, 22.12], [-0.95, 3.616, 22.121], [-6.303, 4.954, 22.12], [-3.18, 5.846, 22.12], [-8.533, 7.185, 22.126], [-5.411, 8.077, 22.122], [1.282, 1.384, 22.124], [-7.64, 10.306, 22.127], [2.173, 4.506, 22.121], [-2.724, 4.073, 22.118], [0.399, 4.964, 22.12], [-4.954, 6.304, 22.122], [-1.832, 7.196, 22.12], [-7.184, 8.534, 22.123], [-8.077, 5.411, 22.124], [2.63, 2.735, 22.126], [-10.307, 7.642, 22.125], [-0.493, 1.842, 22.124], [-4.515, 4.516, 23.872], [-1.391, 5.411, 23.873], [-6.746, 6.747, 23.878], [-3.625, 7.637, 23.875], [-8.973, 8.979, 23.883], [-5.851, 9.873, 23.881], [0.837, 3.174, 23.876], [-0.054, 0.054, 23.881], [-2.284, 2.286, 23.872]]}, "structure_relaxed_in_r2scan": {"lattice_angstrom": [[4.015, 4.015, 0.0], [-12.044, 8.029, 0.0], [-0.427, 0.41, 40.649]], "species": ["B", "B", "B", "B", "B", "B", "B", "B", "B", "B", "B", "B", "B", "B", "B", "B", "B", "B", "Sc", "Sc", "Sc", "Sc", "Sc", "Sc", "Sc", "Sc", "Sc", "As", "As", "As", "As", "As", "Al", "Al", "Al", "Al", "Al", "As", "As", "As", "As", "As", "Ga", "Ga", "Ga", "Ga", "Ga", "As", "As", "As", "As", "As", "Al", "Al", "Al", "Al", "Al", "As", "As", "As", "As", "As", "Ga", "Ga", "Ga", "Ga", "Ga", "As", "As", "As", "As", "As", "Al", "Al", "Al", "Al", "Al", "As", "As", "As", "As", "As", "Ga", "Ga", "Ga", "Ga", "Ga", "As", "As", "As", "As", "As", "Al", "Al", "Al", "Al", "Al", "As", "As", "As", "As", "As", "Ga", "Ga", "Ga", "Ga", "Ga", "As", "As", "As", "As", "As", "Sc", "Sc", "Sc", "Sc", "Sc", "Sc", "Sc", "Sc", "Sc", "B", "B", "B", "B", "B", "B", "B", "B", "B", "B", "B", "B", "B", "B", "B", "B", "B", "B", "Sc", "Sc", "Sc", "Sc", "Sc", "Sc", "Sc", "Sc", "Sc", "B", "B", "B", "B", "B", "B", "B", "B", "B", "B", "B", "B", "B", "B", "B", "B", "B", "B", "Sc", "Sc", "Sc", "Sc", "Sc", "Sc", "Sc", "Sc", "Sc", "B", "B", "B", "B", "B", "B", "B", "B", "B", "B", "B", "B", "B", "B", "B", "B", "B", "B", "Sc", "Sc", "Sc", "Sc", "Sc", "Sc", "Sc", "Sc", "Sc"], "cartesian_positions_angstrom": [[-2.286, 3.676, -15.08], [2.581, 4.092, -15.072], [-5.89, 4.529, -15.078], [-6.74, 8.131, -15.069], [-9.871, 7.253, -15.05], [-5.002, 7.661, -15.059], [0.836, 4.56, -15.062], [-10.342, 8.993, -15.042], [-0.535, 3.211, -15.048], [-1.408, 6.796, -15.03], [-2.751, 5.431, -15.03], [-3.633, 9.01, -15.04], [0.376, 6.337, -15.033], [-4.539, 5.89, -15.022], [-8.996, 10.358, -15.008], [-0.076, 1.427, -15.028], [-7.205, 9.902, -15.01], [-8.101, 6.787, -15.027], [-0.924, 4.999, -13.436], [-3.251, 7.228, -13.42], [1.237, 2.753, -13.431], [-5.408, 9.494, -13.411], [-7.709, 11.706, -13.374], [-4.076, 4.098, -13.381], [-8.48, 8.551, -13.377], [-6.31, 6.292, -13.382], [-1.864, 1.896, -13.376], [-5.934, 4.149, -11.363], [-2.133, 3.922, -11.372], [2.182, 4.067, -11.364], [-6.158, 8.03, -11.356], [-10.041, 7.999, -11.324], [-2.018, 6.039, -10.022], [-10.01, 10.049, -9.954], [-6.046, 10.027, -9.908], [-6.043, 6.069, -9.883], [-1.996, 1.997, -9.888], [-0.03, 6.007, -8.542], [-3.995, 6.054, -8.535], [0.028, 2.03, -8.513], [-8.04, 10.038, -8.492], [-8.051, 6.017, -8.49], [-4.015, 4.02, -7.134], [0.004, 0.014, -7.098], [-0.007, 4.025, -7.088], [-4.004, 8.029, -7.078], [-8.04, 8.03, -7.082], [-10.043, 8.03, -5.659], [-1.991, 8.031, -5.671], [-6.022, 8.026, -5.666], [2.008, 4.022, -5.67], [-2.02, 4.013, -5.676], [-6.022, 10.037, -4.256], [-2.007, 6.022, -4.256], [-6.022, 6.022, -4.256], [-10.037, 10.037, -4.256], [-2.007, 2.007, -4.256], [-8.029, 6.022, -2.844], [0.0, 6.022, -2.844], [-4.015, 6.022, -2.844], [-8.029, 10.037, -2.844], [0.0, 2.007, -2.844], [-8.029, 8.029, -1.422], [-4.015, 4.015, -1.422], [-4.015, 8.029, -1.422], [0.0, 0.0, -1.422], [0.0, 4.015, -1.422], [-10.037, 8.029, 0.0], [-2.007, 8.029, 0.0], [-6.022, 8.029, 0.0], [2.007, 4.015, 0.0], [-2.007, 4.015, 0.0], [-6.022, 10.037, 1.411], [-2.007, 6.022, 1.411], [-6.022, 6.022, 1.411], [-10.037, 10.037, 1.411], [-2.007, 2.007, 1.411], [-8.029, 6.022, 2.822], [0.0, 6.022, 2.822], [-4.015, 6.022, 2.822], [-8.029, 10.037, 2.822], [0.0, 2.007, 2.822], [-8.029, 8.029, 4.245], [-4.015, 4.015, 4.245], [-4.015, 8.029, 4.245], [0.0, 0.0, 4.245], [0.0, 4.015, 4.245], [-10.041, 8.018, 5.678], [-2.009, 8.025, 5.666], [-6.021, 8.042, 5.669], [2.014, 4.012, 5.675], [-2.007, 3.999, 5.664], [-2.007, 6.006, 7.07], [-6.026, 6.029, 7.069], [2.012, 2.0, 7.09], [-1.996, 2.003, 7.103], [-6.023, 10.032, 7.12], [-4.019, 6.005, 8.468], [-0.009, 5.999, 8.49], [-8.004, 6.034, 8.515], [0.02, 2.033, 8.519], [-8.044, 9.998, 8.532], [4.012, 4.014, 9.888], [-3.975, 8.006, 9.877], [-4.034, 3.998, 9.884], [-0.007, 4.036, 9.986], [-8.011, 8.003, 10.018], [-2.002, 7.934, 11.356], [-2.093, 3.974, 11.352], [2.074, 4.18, 11.384], [-5.888, 8.093, 11.373], [-10.12, 7.854, 11.388], [-0.047, 0.052, 13.398], [-3.672, 7.64, 13.403], [-4.476, 4.529, 13.414], [-1.405, 5.482, 13.395], [-5.868, 9.894, 13.393], [-2.272, 2.24, 13.388], [-6.744, 6.678, 13.418], [0.831, 3.143, 13.451], [-8.977, 9.018, 13.447], [-4.071, 2.736, 15.034], [-3.174, 5.853, 15.04], [-8.085, 5.402, 15.04], [0.399, 4.961, 15.034], [-7.639, 10.316, 15.052], [-4.966, 6.306, 15.051], [-0.502, 1.836, 15.049], [-8.541, 7.192, 15.045], [-7.177, 8.533, 15.05], [-0.966, 3.619, 15.056], [1.277, 1.376, 15.07], [2.628, 2.747, 15.078], [-6.314, 4.938, 15.079], [-2.706, 4.087, 15.076], [-1.828, 7.215, 15.084], [-5.434, 8.065, 15.09], [2.16, 4.495, 15.097], [-10.299, 7.657, 15.1], [-4.51, 4.519, 16.838], [-1.386, 5.413, 16.836], [-6.754, 6.738, 16.838], [-3.628, 7.634, 16.841], [-8.968, 8.979, 16.844], [-5.852, 9.867, 16.843], [0.829, 3.171, 16.842], [-0.055, 0.055, 16.847], [-2.288, 2.285, 16.839], [-4.081, 2.718, 18.578], [-0.96, 3.611, 18.588], [-6.312, 4.944, 18.585], [-3.187, 5.84, 18.574], [-8.542, 7.179, 18.584], [-5.423, 8.068, 18.597], [1.273, 1.378, 18.581], [-7.649, 10.299, 18.582], [2.161, 4.499, 18.596], [-2.715, 4.084, 18.589], [0.405, 4.973, 18.579], [-4.951, 6.312, 18.581], [-1.827, 7.207, 18.589], [-7.177, 8.542, 18.584], [-8.072, 5.419, 18.579], [2.632, 2.744, 18.588], [-10.3, 7.653, 18.599], [-0.489, 1.852, 18.58], [-4.516, 4.517, 20.337], [-1.39, 5.413, 20.335], [-6.748, 6.742, 20.336], [-3.622, 7.632, 20.338], [-8.974, 8.979, 20.339], [-5.851, 9.87, 20.337], [0.836, 3.171, 20.338], [-0.054, 0.053, 20.34], [-2.284, 2.283, 20.335], [-4.081, 2.716, 22.091], [-0.96, 3.61, 22.094], [-6.313, 4.945, 22.08], [-3.186, 5.84, 22.088], [-8.542, 7.178, 22.098], [-5.423, 8.071, 22.088], [1.274, 1.378, 22.088], [-7.648, 10.3, 22.094], [2.161, 4.5, 22.083], [-2.714, 4.085, 22.076], [0.406, 4.973, 22.086], [-4.95, 6.313, 22.095], [-1.827, 7.205, 22.093], [-7.176, 8.544, 22.084], [-8.071, 5.42, 22.091], [2.634, 2.743, 22.101], [-10.299, 7.653, 22.088], [-0.488, 1.852, 22.092], [-4.516, 4.515, 23.822], [-1.388, 5.416, 23.829], [-6.748, 6.741, 23.829], [-3.627, 7.63, 23.829], [-8.971, 8.98, 23.834], [-5.849, 9.876, 23.834], [0.836, 3.168, 23.832], [-0.055, 0.05, 23.831], [-2.283, 2.285, 23.826]]}}], "notes_on_the_results": {"notes": ["in cell 1 the two interfaces together are rich in the semiconductor's anions, as the search could choose among a face's endings and add atoms; a real contact with fewer to draw on could have another barrier", "the search could add or remove atoms at the chemical potentials given, as if from a reservoir, and the interface energy includes what that gained; had the two crystals been their only source, with pure elements left over or the alloy's proportions shifted, the same cells would give 2.10 J/m², or less if those elements reacted in turn", "along (001) this ordered alloy is a stack of pure planes, and the search tried only three of each face's four endings, so which parent compound's layer meets the contact, and a surplus of up to a plane, may come from that limit or from only a slight preference"]}, "run_times": ["structure search with the learned potential PET-MAD, 8 runs (165 to 258 atoms): 694 to 1,451 s each on 16 vCPUs (AMD EPYC, Intel Xeon).", "r²SCAN relaxation in our DFT code (202 atoms): 175 s on 16 vCPUs (AMD EPYC).", "r²SCAN single point in our DFT code (202 atoms): 321 s on 60 vCPUs (AMD EPYC)."]}